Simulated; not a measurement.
{"formula": "SiC", "space_group": "P6_3mc", "property": "point defect", "of": {"defect": "C vacancy", "site": ["C", "2a", 0, 0, 0.1874]}, "method": {"name": "DD-RSH-CAM supercell at one k-point, with the atoms relaxed from where r²SCAN left them after a search in PBEsol, and corrected for its size, with r²SCAN's changes of energy in a larger supercell of 184 atoms", "program": "VASP 6.6.1, with our DFT code for the band gap and the permittivities, and pydefect 0.10.1 for the correction", "known_error": "Seven anion vacancies' levels were 0.2 eV from measured ones on average; those tests had no larger supercell and no relaxation in the hybrid."}, "notes": ["VASP then relaxed the perfect cell and five of the defect's structures in DD-RSH-CAM, on the same lattice. The perfect cell's atoms hardly moved. The valence-band top is the perfect cell's highest level, moved by r²SCAN's step from its k-point to the true top, and the gap of 3.4 eV is DD-RSH-CAM's by our DFT code. DD-RSH-CAM's share of exact exchange falls from 100% at short range to 15% at long range, which is the inverse of the crystal's electronic permittivity, and is half way between at 0.3 Å.", "An element's sites are numbered in the order in which the structure lists them.", "The remaining notes are on the crystal's structure and ground state.", "A crystal with this formula and space group has been made, but this one began from another, predicted structure, and needn't have the same arrangement of atoms.", "The gap in r²SCAN is typically 20 to 30% too narrow, by our tests."], "caution": "Some of these results are doubtful; see the notes after them.", "structure": {"cell": {"a": 3.078, "c": 10.076}, "sites": [["Si", "2a", 0, 0, 0], ["Si", "2b", "1/3", "2/3", 0.2501], ["C", "2a", 0, 0, 0.1874], ["C", "2b", "1/3", "2/3", 0.4381]], "relaxed_in": "r²SCAN", "starting_structure": "a calculated one from the Alexandria database"}, "values": {"host_band_gap_eV": 3.36, "stable_charges": [2, 1, 0, -2], "further_charges_may_be_stable": true, "transition_levels": [{"charges": "+2/+1", "above_valence_band_eV": 1.81, "below_conduction_band_eV": 1.54}, {"charges": "+1/0", "above_valence_band_eV": 1.94, "below_conduction_band_eV": 1.41}, {"charges": "0/-2", "above_valence_band_eV": 2.91, "below_conduction_band_eV": 0.45}], "capture_of_a_carrier": {"charge_before": 1, "captures": "hole", "zero_phonon_line_eV": 1.81, "relaxation_energy_eV": 0.6, "mean_phonon_energy_meV": 60, "huang_rhys_factor": 9.9, "classical_barrier_to_nonradiative_capture_eV": 0.62, "emission_peak_if_radiative_eV": 1.22, "emission_width_at_300_K_eV": 0.49}}, "ground_state": {"method": "r²SCAN", "program": "our DFT code", "energy_above_hull_meV_per_atom": 0, "magnetic_order": "none"}, "notes_on_the_results": {"notes": ["Charges from +4 to −2 were calculated, in a supercell of 96 atoms whose images lie 10.1 Å apart. There, at one mean-value k-point, away from Γ, VASP relaxed 36 defect structures with PBEsol, and then, with r²SCAN, the best at each charge that the defect held. A relaxation stops, often at its first step in the second functional, once it is predicted to gain under 4 meV more in the first or 8 meV in the second, and that gain is counted. One that runs out of steps may have up to 50 meV left. The size correction (after Kumagai and Oba) uses a static permittivity of 9.8 to 10.4 by axis. Each of two sites of C had its own search through the charges. The numbers here are for the site C1, on which the defect costs least in r²SCAN, to within 0.1 eV, in mid-gap.", "With r²SCAN, VASP also relaxed the states that are stable or nearly so in a larger supercell, of 184 atoms whose images lie 13.0 Å apart, and corrected them likewise. That changed their energies by −0.03 eV at +2, +0.03 eV at +1, +0.08 eV at 0, +0.06 eV at −1 and −0.03 eV at −2. DD-RSH-CAM wasn't run in that cell, and its energies at those charges are given the same changes.", "As the Fermi level rises through the gap, the defect's charge goes from +2 to +1, then 0, then −2. (+2/+1) lies 1.81 eV above the valence-band top and 1.54 eV below the conduction-band bottom. (+1/0) lies 1.94 eV above the valence-band top and 1.41 eV below the conduction-band bottom. (0/−2) lies 2.91 eV above the valence-band top and 0.45 eV below the conduction-band bottom. It takes more than one electron at once, but there the charge −1 lies 0.01 eV higher, so near that a negative U isn't shown.", "Counting from the valence-band top, the study from r²SCAN's energies, in HSE06's gap of 3.1 eV, has (+2/+1) at 1.68 eV; (+1/0) at 1.93 eV; (0/−1) at 2.79 eV; (−1/−2) at 2.81 eV. That puts (+2/+1) 1.46 eV, (+1/0) 1.21 eV, (0/−1) 0.35 eV and (−1/−2) 0.33 eV below HSE06's conduction-band bottom.", "At a charge of +2, its 4 nearest Si (at first 1.89 Å away) move about 0.15 Å outwards. At a charge of +1, with one unpaired electron and 55% of the atoms' spin on four Si, its 4 nearest Si (at first 1.89 Å away) move about 0.05 Å outwards. At a charge of 0, its 4 nearest Si (at first 1.89 Å away) move about 0.05 Å inwards. At a charge of −2, its 4 nearest Si (at first 1.89 Å away) move by up to 0.6 Å inwards.", "The defect's own relaxation in DD-RSH-CAM gained 0.00 eV at +2, 0.01 eV at +1, 0.00 eV at 0, 0.00 eV at −1 and 0.00 eV at −2.", "At a charge of +1 the defect can capture a hole from the valence-band top, which frees 1.81 eV. The atoms then move, by 1.6 amu^½ Å in mass-weighted distance, and give 0.60 eV to phonons, so the emission peaks at 1.22 eV. Of that relaxation, 0.10 eV is the correction for the cell's size, mostly for the ions' polarisation beyond it. The motion and its forces are only those within the cell. By the forces that set off that motion, the phonons' mean energy is 60 meV, and so the Huang–Rhys factor is 9.9. That makes the band 0.45 eV wide at half its height in the cold, and 0.49 eV at 300 K. The two states' parabolas cross 0.62 eV up, which is the classical barrier to capture without light. Any error in DD-RSH-CAM's gap passes into these energies. Stiff modes rule the phonons' mean energy, so the Huang–Rhys factor is a lower bound. This hybrid's light wasn't checked against measurement.", "The levels on the other site are only for information, and are from r²SCAN's energies in the first supercell, counted from HSE06's valence-band top. On C2 it costs 0.08 eV more in mid-gap, and has (+2/+1) at 1.64 eV; (+1/0) at 1.93 eV; (0/−1) at 2.73 eV; (−1/−2) at 2.91 eV.", "The charge +1 is stable by only 0.06 eV, which is within this method's error, so it may not be stable at all.", "The remaining notes are on the crystal's structure and ground state.", "Another structure of this formula is level with the crystal within the error of its estimate. The estimate rests on a stored DFT result in VASP's r²SCAN, shifted by a fit to the scale of our DFT code's r²SCAN. Only the shift depends on a structure that a learned potential relaxed."]}, "run_times": {"this_property": ["Our DFT code, r²SCAN DFPT permittivity and Born charges with their ground state (8 atoms, 192 k-points, 192-point k-mesh for the density and further k-points of its own for the field's response): 10 s on 4 vCPUs (AMD EPYC).", "Our DFT code, RPA@r²SCAN dielectric matrix at one q-point with its ground state (8 atoms, 9 k-points, 742 empty bands, 150 eV screening cutoff): 9 s on 4 vCPUs (AMD EPYC).", "Our DFT code, DD-RSH-CAM single point (8 atoms, 192 k-points): 10 s on 16 vCPUs (AMD EPYC).", "Our DFT code, DD-RSH-CAM's screened stand-in single point with band energies (8 atoms, 192 k-points, bands at 2 k-points): 21 s on 16 vCPUs (AMD EPYC).", "Our DFT code, r²SCAN single point (8 atoms, 192 k-points): 10 s on 4 vCPUs (Intel Xeon).", "Our DFT code, HSE06 single point with band energies (8 atoms, 192 k-points, bands at 2 k-points): 10 s on 16 vCPUs (Intel Xeon).", "Our DFT code, r²SCAN single point with band energies (8 atoms, 300 k-points, bands at 4 k-points): 7 s on 4 vCPUs (Intel Xeon).", "Our DFT code, r²SCAN DFPT Γ-point phonons, permittivity and Born charges with their ground state (8 atoms, 192 k-points, 192-point k-mesh for the density and further k-points of its own for the field's response): 13 s on 16 vCPUs (Intel Xeon).", "pydefect, finite-size charge corrections, 48 runs: 2 to 4 s each on 4 vCPUs (AMD EPYC), summing to 1.9 min.", "Its runs, timed or not, include those on the perfect crystal, and the semilocal search for the defect's structures."]}}